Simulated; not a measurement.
{"formula": "Y2ScAgO", "space_group": "P4/mmm", "property": "plasma frequency and Fermi velocity", "method": {"name": "r²SCAN", "program": "The DFT code and BoltzTraP2 26.3.1", "known_error": "In our tests on 28 metals, its plasma frequencies missed the measured ones by 13% in the median and were mostly too high, most of all in the magnets Fe and FeSn, at 1.7 and 2.6 times the measured."}, "notes": ["BoltzTraP2 interpolated the bands from 200 irreducible k-points. The sums over the Fermi surface are at 300 K, without spin–orbit coupling. The plasma frequency is Drude's, unscreened. All electrons are taken to have one mean free path λ, which isn't calculated. Correlations that make electrons heavier are left out."], "structure": {"cell": {"a": 4.807, "c": 4.305}, "sites": [["Y", "2e", 0, 0.5, 0.5], ["Sc", "1a", 0, 0, 0], ["Ag", "1c", 0.5, 0.5, 0], ["O", "1b", 0, 0, 0.5]], "relaxed_in": "r²SCAN", "starting_structure": "a calculated one from the Alexandria database"}, "values": {"plasma_frequency_eV": 2.89, "rms_fermi_velocity_1e5_m_per_s": 2.8, "resistivity_times_mean_free_path_1e-16_ohm_m2": 17.6, "lowest_plasma_frequency_eV": 2.59, "highest_plasma_frequency_eV": 3.03, "resistivity_times_mean_free_path_along_best_axis_1e-16_ohm_m2": 16.4, "resistivity_times_mean_free_path_along_worst_axis_1e-16_ohm_m2": 20.6}, "ground_state": {"method": "r²SCAN", "program": "dft", "energy_above_hull_meV_per_atom": 76, "magnetic_order": "none"}, "notes_on_the_results": {"notes": ["The plasma frequency is 3.03 eV in the ab plane and 2.59 along c, with a root mean square of 2.89. On their own k-mesh, these sums have 0.81 states per eV and atom at the Fermi level.", "The resistivity times λ is 16.4 × 10⁻¹⁶ Ω m² in the ab plane and 20.6 along c, with a harmonic mean of 17.6."]}, "run_times": {"this_property": ["r²SCAN single point with band energies, 3 runs (5 atoms, 432 k-points): from 9 s (bands at 80 k-points) to 20 s (bands at 320 k-points) on 4 vCPUs (AMD EPYC), summing to 42 s.", "BoltzTraP2, band interpolation and Boltzmann transport, 2 runs (5 atoms, 5 bands): 3 s (80 irreducible k-points) and 4 s (200 irreducible k-points) on 4 vCPUs (Intel Xeon).", "Together these used 3.3 vCPU-minutes."]}}